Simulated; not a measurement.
{"formula": "BaSr5S6", "space_group": "C2/m", "property": "relaxed structure and formation energy", "method": {"name": "r²SCAN+rVV10", "program": "dft", "known_error": "On compounds with a large volume per atom in our tests, it missed measured formation enthalpies by 0.06 eV per atom and volumes by 1.7% on average. Its competing phases and elements may have used one too. Put on one zero, their energies agreed within 0.13 meV per atom in nine of ten, but about one magnetic run in fifty ended in another state."}, "notes": ["A learned potential took the relaxation's first steps, and DFT finished it. No distortion of lower symmetry was looked for, except any that an order of spins or orbitals brings, so the crystal may be unstable against one.", "The hull is built from a list of measured and predicted phases of these elements, in the same method. Most of those were relaxed by a learned potential and then loosely by DFT, which in a few left the potential's cell as it was.", "A label such as Sr1 counts that element's sites, in the structure's order.", "The formation energy is relative to bcc Ba, fcc Sr (ferromagnetic in r²SCAN+rVV10, unlike the real metal; the moments lower that metal by about 8 meV per Sr atom) and orthorhombic S₈.", "Our list of phases has no other structure of this formula, so none was compared.", "The gap in r²SCAN+rVV10 is typically 20 to 30% too narrow, by our tests."], "values": {"formation_energy_eV_per_atom": -2.471, "energy_above_hull_meV_per_atom": 11, "cohesive_energy_eV_per_atom": 5.01, "band_gap_eV": 2.76, "gap_is_direct": false, "least_direct_gap_eV": 3.1, "density_g_per_cm3": 3.78, "volume_Å3_per_atom": 28.13, "magnetic_order": "none", "dimensions_of_bonding": 3, "is_polar": false, "nearest_neighbours_Å": {"Sr–S": 2.97, "Ba–S": 3.11}, "neighbours": {"Ba": "6 S (4 at 3.11 and 2 at 3.12 Å) [BaS₆ octahedron]", "Sr1": "6 S (2 at 2.97 and 4 at 3.05 Å) [SrS₆ octahedron]", "Sr2": "6 S (4 at 3.03 and 2 at 3.04 Å) [SrS₆ octahedron]", "Sr3": "6 S (2 at 2.98, 2 at 3.04 and 2 at 3.05 Å) [SrS₆ octahedron]", "S1": "5 Sr (1 at 2.97 and 4 at 3.04 Å) and 1 Ba at 3.12 Å", "S2": "5 Sr (1 at 2.98, 2 at 3.03 and 2 at 3.05 Å) and 1 Ba at 3.11 Å"}, "lowest_mixture_of_other_formulas": [{"formula": "SrS", "space_group": "Fm-3m", "share_of_atoms": 0.833, "formation_energy_eV_per_atom": -2.489, "structure_is_from": "the Materials Project"}, {"formula": "BaS", "space_group": "Fm-3m", "share_of_atoms": 0.167, "formation_energy_eV_per_atom": -2.448, "structure_is_from": "the Materials Project"}], "energy_above_that_mixture_meV_per_atom": 11}, "structure": {"cell": {"a": 7.451, "b": 12.905, "c": 7.448, "beta": 109.5}, "sites": [["Ba", "2a", 0, 0, 0], ["Sr", "2d", 0, 0.5, 0.5], ["Sr", "4g", 0, 0.3331, 0], ["Sr", "4h", 0, 0.1661, 0.5], ["S", "4i", 0.2568, 0, 0.7447], ["S", "8j", 0.2441, 0.329, 0.7456]], "relaxed_in": "r²SCAN+rVV10", "before_relaxation": {"source": "a calculated one from the Alexandria database", "space_group": "C2/m", "cell": {"a": 7.514, "b": 13.011, "c": 7.51, "beta": 109.5}, "sites": [["Ba", "2a", 0, 0, 0], ["Sr", "2d", 0, 0.5, 0.5], ["Sr", "4g", 0, 0.3331, 0], ["Sr", "4h", 0, 0.1664, 0.5], ["S", "4i", 0.257, 0, 0.7445], ["S", "8j", 0.2439, 0.3289, 0.7457]]}}, "notes_on_the_results": {"notes": ["Through its 6 S, Ba shares edges with 12 Sr, and corners with 6 Sr. Through their 6 S, Sr1 and Sr3 each share edges with 2 Ba and 10 Sr, and corners with 2 Ba and 4 Sr (Sr–S–Sr 177°). Through its 6 S, Sr2 shares edges with 3 Ba and 9 Sr, and corners with 6 Sr (Sr–S–Sr 177°).", "The relaxed crystal is itself among the listed phases, one from Alexandria.", "No moments survive from a start with parallel spins.", "The band gap is indirect, from Γ to the zone-boundary point k = (0, 1, 0). The least direct gap lies at the zone-boundary point k = (0.5, 0.5, −0.5). Here k is in the reciprocal axes of the conventional cell."]}, "run_times": {"relaxation_and_ground_state": ["The learned potential PET-MAD, first guess at the structure, which DFT may not use (12 atoms): 15 s on 4 vCPUs (AMD EPYC).", "r²SCAN+rVV10 single point (12 atoms, 3×3×3 k-mesh, spin-polarised): 14 s on 4 vCPUs (AMD EPYC).", "r²SCAN+rVV10 single point (12 atoms, 5×5×5 k-mesh): 9 s on 16 vCPUs (AMD EPYC).", "r²SCAN+rVV10 relaxation (12 atoms, 3×3×3 k-mesh, 5 steps): 8 s on 16 vCPUs (AMD EPYC).", "r²SCAN+rVV10 single point with band energies (12 atoms, 3×3×3 k-mesh, bands at 77 k-points): 12 s on 16 vCPUs (AMD EPYC).", "r²SCAN+rVV10 single point with band energies (12 atoms, 3×3×3 k-mesh, bands at 18 k-points): 14 s on 4 vCPUs (AMD EPYC).", "Together these used 11 vCPU-minutes."]}}